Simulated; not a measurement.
{"formula": "LaPdBi2", "space_group": "I4/mmm", "property": "plasma frequency and Fermi velocity", "method": {"name": "r²SCAN+rVV10", "program": "The DFT code and BoltzTraP2 26.3.1", "known_error": "In our tests on 28 metals, its plasma frequencies missed the measured ones by 13% in the median and were mostly too high, most of all in the magnets Fe and FeSn, at 1.7 and 2.6 times the measured."}, "notes": ["BoltzTraP2 interpolated the bands from 4350 irreducible k-points. The sums over the Fermi surface are at 300 K, without spin–orbit coupling. The plasma frequency is Drude's, unscreened. All electrons are taken to have one mean free path λ, which isn't calculated. Correlations that make electrons heavier are left out."], "structure": {"cell": {"a": 4.693, "c": 19.616}, "sites": [["La", "4e", 0, 0, 0.1296], ["Pd", "4d", 0, 0.5, 0.25], ["Bi", "4c", 0, 0.5, 0], ["Bi", "4e", 0, 0, 0.3268]], "relaxed_in": "r²SCAN+rVV10", "starting_structure": "a calculated one from the Alexandria database"}, "values": {"plasma_frequency_eV": 3.89, "rms_fermi_velocity_1e5_m_per_s": 5.26, "resistivity_times_mean_free_path_1e-16_ohm_m2": 18.7, "lowest_plasma_frequency_eV": 2.78, "highest_plasma_frequency_eV": 4.34, "resistivity_times_mean_free_path_along_best_axis_1e-16_ohm_m2": 15.5, "resistivity_times_mean_free_path_along_worst_axis_1e-16_ohm_m2": 31.3}, "ground_state": {"method": "r²SCAN+rVV10", "program": "dft", "energy_above_hull_meV_per_atom": 12, "magnetic_order": "none"}, "notes_on_the_results": {"notes": ["The plasma frequency is 4.34 eV in the ab plane and 2.78 along c, with a root mean square of 3.89. On their own k-mesh, these sums have 0.56 states per eV and atom at the Fermi level.", "The resistivity times λ is 15.5 × 10⁻¹⁶ Ω m² in the ab plane and 31.3 along c, with a harmonic mean of 18.7.", "The remaining notes are on the crystal's structure and ground state.", "Another structure of this formula, one built by analogy in space group P4/nmm, lies 7 meV per atom below the crystal."]}, "run_times": {"this_property": ["r²SCAN+rVV10 single point with band energies (8 atoms, 243 k-points, bands at 46 k-points): 18 s on 4 vCPUs (Intel Xeon).", "r²SCAN+rVV10 single point with band energies, 12 runs (8 atoms, 243 k-points): from 9 s (bands at 244 k-points) to 43 s (bands at 1,470 k-points) on 16 vCPUs, summing to 4.5 min.", "BoltzTraP2, band interpolation and Boltzmann transport, 5 runs (8 atoms): from 3 s (4 bands, 46 irreducible k-points) to 16 s (5 bands, 1,470 irreducible k-points) on 4 vCPUs (AMD EPYC), summing to 31 s.", "BoltzTraP2, band interpolation and Boltzmann transport (8 atoms, 5 bands, 4,350 irreducible k-points): 2.1 min on 32 vCPUs (AMD EPYC).", "Together these used 2.4 vCPU-hours."]}}